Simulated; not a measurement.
{"material": "amorphous SiO₂/largely crystalline HfO₂ with an oxide layer of U, at 3.6×10¹⁴ cations/cm²", "family": "thinner and thicker dipole layers between amorphous silica and largely crystalline hafnia", "design": {"dopant": "U", "codopant": null, "share": 50, "cations": 4}, "added_cations_1e14_per_cm2": {"U": 3.63}, "method": "Learned potentials made this structure. NEP89 quenched the two films, and PET-MAD relaxed them, and then, with every mass set to 25 u, melted the middle of the stack at 5000 K, held it at 3200 K for 4.5 ps, cooled it to 1400 K in 9 ps and then to 100 K, and relaxed it. r²SCAN at 500 eV (PAW, Γ point, dipole correction) then relaxed it for up to 12 steps, towards 0.12 eV/Å. Atoms tagged 0 stayed where the potentials put them, and those tagged 2 moved as one body. The undoped stacks' and crystalline oxides' values were calculated beforehand in the DFT code, with the same PAW files. A threshold shift is the vacuum step of a blank, which is the same stack with a layer of HfO₂, less this stack's. The blank's layer has as many cations as this one. What HSE06 adds to the blank is taken from a blank with eight. No cell was tested for whether bonds still join the silica to the hafnia.", "check_against_measurements": "At this dose the method failed its check. With La, Al and Y, mean shifts from the blank were 0.165 V off, where predicting no shift gives 0.166, though the three came out in the measured order. From the stack with no layer, which wasn't the check's zero, they were 0.05 V off. The measured values were interpolated or scaled from other doses, and the other elements and quantities are unchecked at this one. No measured shift was compared for U.", "limits": "There is no silicon channel, gate metal or fixed charge, and the layer was put at the interface by hand. The potentials have no explicit long-range electrostatics. PET-MAD's energies favour large dipoles more than r²SCAN's do, so it probably exaggerates differences between layers. The slab's free faces can set its gap. The melt's height is fixed by an assumed volume for each oxide, which the added thickness mostly repeats.", "note": "This is one small glass. Its step scatters from glass to glass by 0.6 to 1.2 V, depending on the layer, so only the mean of many is a prediction. A state's shares are as the DFT code divides it among the atoms, and another division would give other shares.", "zero_of_the_shifts": "The blank only adds HfO₂ to HfO₂, which should shift nothing, yet its vacuum step lies 0.21 ± 0.05 V from that of the stack with no layer, for an unknown cause. So the zero of these shifts is unsure by about that much, and those from the blank were mostly more negative than the measured ones.", "threshold_shift_of_all_cells_V": {"mean": -0.295, "standard_error": 0.068, "cells": 122, "mean_from_the_stack_with_no_layer": -0.094}, "r2SCAN": {"vacuum_step_hafnia_less_silica_eV": -1.513, "slab_gap_eV": 1.804, "highest_filled_state_shares": {"Si": 0.0, "O": 0.92, "Hf": 0.06, "U": 0.01}, "lowest_empty_state_shares": {"Si": 0.0, "O": 0.08, "Hf": 0.0, "U": 0.92}, "threshold_shift_V": 0.446, "largest_force_left_eV_per_angstrom": 0.089, "dopants": {"U": {"effective_coordination_number": 3.47, "oxygen_bond_angstrom": 1.936, "share_of_its_oxygens_on_Si": 0.5, "share_of_its_oxygens_on_Hf": 0.25}}, "Si_O_Si_bridges": 40, "oxygens_on_one_Si": 16, "O_O_bonds": 0}, "structure_from_the_learned_potentials": {"cell_angstrom": [10.5, 10.5, 29.0], "elements": "Si Si Si O O Si O Si O O O O O Si O Si O Si O O O Si O O Si O O O O O Si Si Si O Si Si O Si O O O O Si O Si O O O O O Si Si O O O Si Si O O O Si O O Si O O O O O O O O Hf O O O Hf O O O O O O O O O O O Hf Hf O O O O Hf O Hf Hf Hf Hf Hf O O O O Hf O Hf O Hf Hf O O O O Hf O O Hf O Hf Hf Hf O O Hf Hf O Hf Hf O O O O Hf O O O O O O O O O O O O O O U U O O O U O U O O O", "tags": "1000001001111010101000100000111111001100000110100011111111101111011010001222122122122221111112211121212112121222112111222112211122122121112212211111111111111111", "positions_angstrom": [[7.428, 9.853, 13.142], [4.351, 6.326, 9.021], [2.448, 8.462, 8.172], [2.838, 4.144, 6.332], [7.627, 9.33, 5.474], [5.653, 1.527, 7.921], [5.15, 0.772, 9.227], [7.677, 0.293, 6.169], [6.146, 0.677, 6.602], [2.812, 1.164, 10.422], [7.473, 8.797, 11.88], [4.075, 6.408, 10.634], [4.666, 1.868, 15.631], [7.079, 5.138, 6.274], [4.144, 7.907, 15.955], [1.261, 4.443, 6.582], [0.672, 3.174, 10.568], [0.442, 7.311, 6.523], [3.738, 3.647, 13.558], [1.574, 8.473, 6.789], [0.241, 3.421, 5.781], [9.214, 2.897, 6.097], [1.123, 7.68, 12.158], [8.537, 1.519, 5.438], [8.112, 7.9, 6.104], [5.745, 7.101, 8.863], [7.882, 7.853, 7.725], [10.353, 6.924, 7.974], [9.317, 4.594, 9.584], [3.057, 4.112, 10.987], [0.82, 8.669, 10.944], [2.097, 0.863, 11.863], [8.56, 7.789, 11.264], [0.989, 5.805, 10.233], [7.291, 6.694, 8.714], [4.309, 4.074, 7.01], [8.572, 0.489, 13.022], [1.186, 10.186, 16.085], [3.362, 9.729, 8.52], [4.557, 2.524, 7.323], [8.149, 4.062, 5.713], [8.451, 0.153, 7.586], [8.473, 1.536, 8.455], [1.146, 10.122, 11.558], [3.86, 0.055, 9.822], [7.405, 5.312, 7.866], [1.548, 8.427, 9.53], [3.285, 7.091, 8.086], [7.002, 2.208, 8.525], [9.685, 7.836, 5.67], [8.223, 7.678, 15.242], [9.554, 3.193, 10.46], [9.738, 8.645, 10.606], [9.786, 7.436, 14.902], [1.274, 4.864, 12.62], [3.082, 8.023, 14.76], [4.402, 9.936, 12.688], [9.096, 1.706, 9.938], [3.856, 8.657, 13.474], [4.376, 4.826, 8.445], [1.471, 4.476, 11.08], [7.969, 6.796, 10.137], [5.888, 10.408, 13.103], [0.05, 5.531, 8.944], [0.984, 4.418, 8.202], [4.29, 9.626, 11.08], [2.838, 9.266, 18.54], [9.368, 2.627, 7.695], [2.323, 6.648, 14.349], [7.318, 6.586, 5.54], [1.026, 5.926, 5.944], [5.529, 4.662, 6.085], [9.6, 8.232, 18.098], [3.804, 6.42, 21.74], [6.292, 1.174, 23.499], [3.804, 9.919, 21.741], [6.568, 10.04, 19.432], [6.334, 6.42, 21.542], [1.087, 6.416, 21.563], [5.639, 6.287, 17.792], [6.291, 4.671, 23.496], [3.492, 1.166, 23.56], [7.821, 4.675, 19.406], [8.731, 8.168, 23.562], [1.046, 4.666, 23.519], [6.292, 8.176, 23.492], [9.061, 2.913, 21.747], [8.094, 7.866, 16.838], [6.675, 6.488, 19.504], [4.26, 8.099, 17.893], [7.254, 6.402, 14.845], [0.017, 2.985, 18.015], [5.269, 8.039, 19.852], [6.333, 9.927, 21.538], [2.343, 6.417, 23.142], [10.431, 6.353, 17.872], [4.013, 4.707, 18.251], [6.569, 2.907, 19.411], [10.179, 1.165, 22.042], [6.234, 4.917, 16.044], [7.584, 9.918, 23.127], [5.298, 9.947, 17.932], [1.088, 9.918, 21.561], [0.011, 4.738, 19.937], [8.669, 2.351, 15.029], [2.343, 2.916, 23.142], [5.077, 1.242, 19.839], [10.176, 4.665, 22.045], [1.396, 3.28, 15.22], [7.584, 6.418, 23.129], [2.343, 9.917, 23.143], [9.061, 9.916, 21.745], [0.047, 7.976, 19.888], [8.051, 4.606, 16.709], [6.336, 2.916, 21.539], [1.442, 2.996, 19.39], [9.457, 4.82, 14.064], [1.076, 1.864, 12.681], [7.584, 2.914, 23.128], [3.491, 8.167, 23.558], [4.922, 4.67, 22.023], [3.42, 0.634, 18.456], [9.398, 4.574, 18.072], [1.088, 2.911, 21.56], [3.807, 2.918, 21.743], [1.295, 6.35, 19.494], [0.458, 6.496, 13.57], [2.023, 1.162, 19.704], [4.922, 8.171, 22.021], [4.924, 1.169, 22.022], [3.306, 0.649, 12.949], [1.047, 8.168, 23.519], [8.73, 4.664, 23.56], [6.401, 4.924, 11.848], [10.177, 8.167, 22.044], [7.624, 1.204, 19.2], [2.94, 6.552, 18.281], [0.176, 9.582, 17.202], [1.048, 1.169, 23.519], [8.734, 1.164, 23.561], [2.347, 0.694, 16.66], [9.061, 6.417, 21.75], [3.49, 4.669, 23.557], [7.822, 8.311, 19.319], [6.567, 3.921, 14.366], [0.341, 0.583, 15.029], [4.108, 4.617, 16.193], [2.53, 4.647, 19.726], [9.067, 6.704, 12.37], [9.925, 1.99, 13.832], [7.806, 4.945, 13.109], [1.888, 9.024, 15.225], [8.93, 3.295, 11.961], [5.261, 4.739, 19.936], [4.017, 5.223, 12.402], [4.928, 6.189, 13.632], [3.113, 2.709, 15.462], [3.042, 2.87, 17.961], [7.654, 8.999, 14.496], [5.801, 3.526, 17.732]]}, "structure_after_r2SCAN": {"cell_angstrom": [10.5, 10.5, 29.0], "elements": "Si Si Si O O Si O Si O O O O O Si O Si O Si O O O Si O O Si O O O O O Si Si Si O Si Si O Si O O O O Si O Si O O O O O Si Si O O O Si Si O O O Si O O Si O O O O O O O O Hf O O O Hf O O O O O O O O O O O Hf Hf O O O O Hf O Hf Hf Hf Hf Hf O O O O Hf O Hf O Hf Hf O O O O Hf O O Hf O Hf Hf Hf O O Hf Hf O Hf Hf O O O O Hf O O O O O O O O O O O O O O U U O O O U O U O O O", "tags": "1000001001111010101000100000111111001100000110100011111111101111011010001222122122122221111112211121212112121222112111222112211122122121112212211111111111111111", "positions_angstrom": [[7.502, 9.812, 13.26], [4.351, 6.326, 9.021], [2.448, 8.462, 8.172], [2.838, 4.144, 6.332], [7.627, 9.33, 5.474], [5.653, 1.527, 7.921], [5.163, 0.76, 9.228], [7.677, 0.293, 6.169], [6.146, 0.677, 6.602], [2.832, 1.101, 10.467], [7.592, 8.735, 12.024], [4.087, 6.386, 10.637], [4.856, 1.891, 15.789], [7.079, 5.138, 6.274], [4.294, 7.88, 16.0], [1.261, 4.443, 6.582], [0.703, 3.152, 10.575], [0.442, 7.311, 6.523], [3.929, 3.605, 13.607], [1.574, 8.473, 6.789], [0.241, 3.421, 5.781], [9.214, 2.897, 6.097], [1.207, 7.619, 12.18], [8.537, 1.519, 5.438], [8.112, 7.9, 6.104], [5.745, 7.101, 8.863], [7.882, 7.853, 7.725], [10.353, 6.924, 7.974], [9.345, 4.604, 9.618], [3.142, 4.032, 10.971], [0.872, 8.618, 10.979], [2.135, 0.802, 11.915], [8.607, 7.726, 11.299], [1.06, 5.767, 10.232], [7.291, 6.694, 8.714], [4.309, 4.074, 7.01], [8.636, 0.481, 13.168], [1.371, 10.225, 16.156], [3.362, 9.729, 8.52], [4.557, 2.524, 7.323], [8.149, 4.062, 5.713], [8.451, 0.153, 7.586], [8.473, 1.536, 8.455], [1.173, 10.065, 11.624], [3.89, 0.022, 9.836], [7.405, 5.312, 7.866], [1.576, 8.412, 9.55], [3.285, 7.091, 8.086], [7.002, 2.208, 8.525], [9.685, 7.836, 5.67], [8.36, 7.655, 15.319], [9.585, 3.184, 10.467], [9.791, 8.569, 10.646], [9.884, 7.421, 14.839], [1.44, 4.835, 12.607], [3.205, 8.001, 14.826], [4.473, 9.877, 12.704], [9.105, 1.707, 9.935], [3.949, 8.586, 13.492], [4.376, 4.826, 8.445], [1.56, 4.427, 11.058], [7.943, 6.813, 10.153], [5.956, 10.348, 13.15], [0.077, 5.533, 8.961], [0.984, 4.418, 8.202], [4.368, 9.597, 11.088], [3.109, 9.296, 18.525], [9.368, 2.627, 7.695], [2.392, 6.645, 14.446], [7.318, 6.586, 5.54], [1.026, 5.926, 5.944], [5.529, 4.662, 6.085], [9.863, 8.238, 18.195], [4.128, 6.436, 21.832], [6.615, 1.189, 23.591], [4.128, 9.935, 21.834], [6.844, 10.057, 19.512], [6.657, 6.436, 21.634], [1.41, 6.432, 21.655], [5.92, 6.279, 17.866], [6.614, 4.687, 23.588], [3.816, 1.182, 23.652], [8.113, 4.69, 19.494], [9.055, 8.183, 23.654], [1.37, 4.682, 23.611], [6.615, 8.192, 23.584], [9.384, 2.929, 21.84], [8.372, 7.823, 16.923], [6.95, 6.501, 19.591], [4.534, 8.113, 17.93], [7.394, 6.362, 14.951], [0.29, 2.986, 18.117], [5.556, 8.053, 19.925], [6.657, 9.942, 21.63], [2.667, 6.433, 23.235], [10.71, 6.369, 17.96], [4.286, 4.716, 18.362], [6.87, 2.906, 19.509], [10.502, 1.18, 22.134], [6.503, 4.862, 16.176], [7.908, 9.934, 23.219], [5.583, 9.951, 18.002], [1.412, 9.934, 21.654], [0.306, 4.756, 20.029], [8.862, 2.234, 15.228], [2.666, 2.931, 23.234], [5.377, 1.251, 19.919], [10.499, 4.68, 22.137], [1.592, 3.305, 15.269], [7.908, 6.433, 23.221], [2.666, 9.933, 23.235], [9.384, 9.931, 21.838], [0.351, 7.994, 19.966], [8.337, 4.575, 16.812], [6.659, 2.932, 21.632], [1.732, 2.992, 19.479], [9.571, 4.686, 14.056], [1.128, 1.842, 12.699], [7.907, 2.93, 23.22], [3.815, 8.183, 23.651], [5.246, 4.685, 22.115], [3.705, 0.66, 18.485], [9.694, 4.585, 18.17], [1.412, 2.927, 21.652], [4.13, 2.934, 21.836], [1.577, 6.362, 19.589], [0.58, 6.426, 13.588], [2.352, 1.168, 19.778], [5.245, 8.187, 22.113], [5.247, 1.185, 22.114], [3.361, 0.573, 12.982], [1.371, 8.184, 23.612], [9.054, 4.68, 23.652], [6.455, 4.826, 11.874], [10.5, 8.183, 22.137], [7.922, 1.207, 19.293], [3.25, 6.577, 18.423], [0.364, 9.637, 17.282], [1.371, 1.184, 23.612], [9.057, 1.179, 23.653], [2.533, 0.739, 16.714], [9.385, 6.432, 21.842], [3.814, 4.684, 23.65], [8.106, 8.323, 19.405], [6.801, 3.872, 14.462], [0.517, 0.606, 15.074], [4.356, 4.618, 16.289], [2.812, 4.643, 19.815], [9.14, 6.584, 12.344], [10.019, 1.979, 13.921], [7.887, 4.893, 13.12], [2.061, 9.054, 15.303], [8.967, 3.255, 11.976], [5.552, 4.754, 20.028], [4.116, 5.164, 12.386], [5.029, 6.096, 13.638], [3.316, 2.75, 15.549], [3.301, 2.88, 18.034], [7.712, 8.98, 14.633], [6.063, 3.509, 17.843]]}, "run_times": ["melt and quench of 2 cells with the learned potential PET-MAD, 64 runs (160 atoms): 1,976 to 4,891 s each on 4 vCPUs (AMD EPYC, Intel Xeon).", "r²SCAN relaxation, 128 runs (160 atoms): 357 to 4,882 s each on 16 vCPUs (AMD EPYC, Intel Xeon).", "HSE06 single point, 4 runs (160 atoms): 571 to 777 s each on 16 vCPUs (AMD EPYC)."]}